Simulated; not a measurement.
{"material": "amorphous Zn₀.₉Sr₀.₁O₁ on GaN", "family": "amorphous insulators on GaN and silicon carbide", "design": {"channel": "GaN", "host": "Zn", "guest": "Sr", "share": 0.1, "nitrogen": 0}, "what": "one cell of amorphous Zn₀.₉Sr₀.₁O₁", "formula": "Sr7Zn61O68", "method": "Quenched from the melt with the learned potential PET-MAD, which also gave the vibrations, and relaxed with its cell in r²SCAN (our DFT code). The gap with vibrations is from one snapshot, so its difference from the gap at rest is noisy. A gap is at Γ. It passes over one filled level for every 20 anions, and up to as many empty ones that are spread over fewer than ten atoms. The optical permittivity is from r²SCAN in VASP.", "check_against_measurements": {"summary": "Barriers for holes were compared with 18 photoemission values from three groups, mostly of simple oxides on GaN. A change of insulator within one group's values was 0.63 eV off, against 1.03 eV for predicting no change, but among the metal oxides alone it was hardly better than predicting no change. Barriers for electrons failed the same check (1.6 eV off, no better than no change), and oxynitrides, the interface's own dipole and the other properties are unchecked.", "properties": {"barrier for holes": {"bar": "missed, with an error in a change of 0.63 eV, where 0.5 was allowed and predicting no change gives 1.03", "least_change_taken_as_resolved": "0.65 eV"}}, "failed": {"barrier for electrons": "an error in a change of 1.63 eV, against a bar of 0.50 and 1.60 for predicting no change"}}, "known_limit": "Against 12 measured cases on GaN and SiC, ten of this method's conduction edges were within about 0.8 eV, as often high as low. MgO's was about 3 eV too low, and that of an oxide of Al and Ti 1.5 eV too high. So a change in the barrier for electrons between insulators was no better than predicting none.", "caveats": ["By our own rule, a cell is partly crystallised if its cations' strongest Bragg peak is over half a perfect crystal's. Glassy ones have 0.15 to 0.4 of it, and some lie between.", "The hybrid's gaps of these glasses can miss those of real films by about 2 eV either way. Silica's is 9.9 eV against a measured 8.9 (Afanas'ev and Stesmans, 2000), and MgO's barriers on GaN are 2.3 eV for holes and 0.1 for electrons, against a measured 1.2 and 2.8 (Supardan and colleagues, 2019)."], "quench_ps": 14.7, "partly_crystallised": false, "density_g_cm3": 5.073, "optical_permittivity_zz": 3.99, "gap_ev": {"r2scan": 1.475, "hse06": 2.641, "dielectric_dependent_pbe0": 3.367, "dielectric_dependent_pbe0_with_vibrations": 3.211}, "cations": {"Sr": {"anions_around": 6.0, "median_bond_angstrom": 2.538}, "Zn": {"anions_around": 3.885, "median_bond_angstrom": 1.987}}, "largest_force_left_ev_angstrom": 0.02, "structure_from_learned_potential": {"lattice_angstrom": [[12.325, 0.0, 0.0], [0.0, 12.325, 0.0], [0.0, 0.0, 12.325]], "sites_fractional": [["Sr", 0.6615, 0.7692, 0.7133], ["O", 0.7012, 0.6828, 0.2217], ["O", 0.0941, 0.8601, 0.9875], ["Zn", 0.7547, 0.8301, 0.2108], ["O", 0.7296, 0.1228, 0.6994], ["O", 0.6637, 0.721, 0.9131], ["O", 0.8673, 0.2592, 0.8177], ["O", 0.2788, 0.5237, 0.9904], ["Zn", 0.2544, 0.5002, 0.1591], ["Zn", 0.8133, 0.7487, 0.4802], ["O", 0.4131, 0.3192, 0.0068], ["O", 0.3111, 0.0345, 0.3662], ["O", 0.1393, 0.0868, 0.8076], ["O", 0.0168, 0.4578, 0.5263], ["Zn", 0.4614, 0.3144, 0.7212], ["O", 0.0134, 0.6319, 0.3144], ["O", 0.8329, 0.9899, 0.5304], ["Sr", 0.5161, 0.0583, 0.3255], ["Zn", 0.4004, 0.8361, 0.808], ["O", 0.0294, 0.0427, 0.1082], ["O", 0.4486, 0.2607, 0.5678], ["O", 0.4053, 0.4589, 0.1962], ["Zn", 0.3156, 0.5817, 0.8409], ["Sr", 0.2374, 0.3382, 0.894], ["Zn", 0.5231, 0.6951, 0.9557], ["Zn", 0.3929, 0.3377, 0.4303], ["Zn", 0.3113, 0.1874, 0.6206], ["Zn", 0.3219, 0.9804, 0.0192], ["O", 0.1271, 0.4265, 0.1839], ["Zn", 0.3609, 0.565, 0.3552], ["Zn", 0.5534, 0.4595, 0.2722], ["O", 0.8978, 0.7322, 0.9087], ["Zn", 0.8878, 0.3662, 0.4823], ["O", 0.2939, 0.8833, 0.1368], ["Zn", 0.4324, 0.5078, 0.049], ["O", 0.8969, 0.0763, 0.3458], ["Zn", 0.0115, 0.5227, 0.1778], ["Zn", 0.01, 0.0899, 0.2497], ["O", 0.5558, 0.9819, 0.5113], ["Sr", 0.7086, 0.5666, 0.0526], ["Zn", 0.9688, 0.777, 0.0439], ["O", 0.6627, 0.7536, 0.5115], ["Zn", 0.118, 0.1575, 0.0461], ["Zn", 0.1832, 0.0882, 0.451], ["Zn", 0.8094, 0.3779, 0.2108], ["Zn", 0.9517, 0.8964, 0.5937], ["Zn", 0.2873, 0.4579, 0.6156], ["O", 0.0745, 0.8667, 0.7455], ["O", 0.2755, 0.6404, 0.2438], ["O", 0.165, 0.4142, 0.7055], ["Zn", 0.5205, 0.5464, 0.7807], ["Zn", 0.4487, 0.9801, 0.615], ["Zn", 0.0141, 0.8141, 0.3712], ["O", 0.3848, 0.4704, 0.74], ["O", 0.9759, 0.7586, 0.5155], ["O", 0.7978, 0.4639, 0.8957], ["O", 0.9193, 0.0418, 0.8726], ["Zn", 0.1313, 0.918, 0.131], ["O", 0.8411, 0.8641, 0.0863], ["O", 0.5113, 0.595, 0.3495], ["Zn", 0.0021, 0.1703, 0.8339], ["Zn", 0.8748, 0.5276, 0.6084], ["Zn", 0.7997, 0.9572, 0.3788], ["O", 0.6513, 0.4082, 0.165], ["Zn", 0.4055, 0.3009, 0.1734], ["O", 0.2858, 0.9085, 0.8734], ["O", 0.8618, 0.811, 0.3349], ["Zn", 0.1291, 0.5863, 0.9768], ["O", 0.3086, 0.0257, 0.6516], ["Zn", 0.0018, 0.6022, 0.4653], ["Zn", 0.2653, 0.1359, 0.2472], ["Zn", 0.5552, 0.3545, 0.9345], ["O", 0.063, 0.6598, 0.0958], ["Zn", 0.5495, 0.7099, 0.2513], ["Zn", 0.3066, 0.0722, 0.8154], ["O", 0.4798, 0.6728, 0.1004], ["O", 0.8861, 0.3282, 0.3391], ["O", 0.3265, 0.2719, 0.3056], ["Sr", 0.8292, 0.0629, 0.0458], ["O", 0.1955, 0.2328, 0.5312], ["O", 0.4549, 0.8313, 0.3119], ["O", 0.1746, 0.6476, 0.827], ["O", 0.8289, 0.5844, 0.4581], ["O", 0.944, 0.6095, 0.7167], ["O", 0.6819, 0.1632, 0.4351], ["O", 0.6677, 0.9299, 0.3012], ["O", 0.028, 0.4914, 0.9016], ["Zn", 0.9493, 0.0998, 0.4968], ["O", 0.604, 0.3349, 0.7803], ["Zn", 0.1731, 0.7987, 0.8581], ["Zn", 0.5651, 0.9904, 0.8693], ["Zn", 0.0803, 0.5363, 0.7513], ["Zn", 0.8068, 0.9974, 0.7721], ["O", 0.5167, 0.9093, 0.7412], ["Zn", 0.3043, 0.8938, 0.3046], ["O", 0.5104, 0.1786, 0.1688], ["O", 0.1347, 0.8546, 0.2827], ["O", 0.5418, 0.5127, 0.9383], ["O", 0.3437, 0.223, 0.7732], ["Sr", 0.6337, 0.5508, 0.499], ["Zn", 0.7196, 0.4465, 0.7586], ["O", 0.8378, 0.8578, 0.7055], ["Zn", 0.6902, 0.0544, 0.5581], ["O", 0.7895, 0.2172, 0.1713], ["O", 0.7089, 0.9689, 0.9014], ["O", 0.8606, 0.5198, 0.1724], ["Zn", 0.9519, 0.7652, 0.7609], ["O", 0.5468, 0.3871, 0.4126], ["O", 0.1237, 0.1586, 0.3183], ["O", 0.4357, 0.0486, 0.9278], ["Sr", 0.1352, 0.348, 0.3611], ["Zn", 0.086, 0.3206, 0.6072], ["Zn", 0.9322, 0.3669, 0.9148], ["O", 0.2994, 0.4679, 0.4634], ["Zn", 0.5817, 0.847, 0.419], ["O", 0.6428, 0.5704, 0.6949], ["O", 0.0553, 0.2613, 0.9554], ["Zn", 0.5877, 0.2637, 0.493], ["O", 0.2606, 0.1157, 0.0883], ["Zn", 0.8292, 0.2473, 0.664], ["Zn", 0.4709, 0.1696, 0.0138], ["Zn", 0.8923, 0.583, 0.8736], ["Zn", 0.0506, 0.9647, 0.8804], ["Zn", 0.6443, 0.2514, 0.1299], ["Zn", 0.8378, 0.627, 0.2936], ["O", 0.633, 0.2144, 0.9701], ["Zn", 0.7654, 0.826, 0.9524], ["Zn", 0.7053, 0.2126, 0.8323], ["Zn", 0.7945, 0.1972, 0.3297], ["O", 0.0722, 0.003, 0.5367], ["O", 0.4328, 0.6873, 0.8253], ["O", 0.7842, 0.396, 0.6093], ["Zn", 0.1325, 0.6999, 0.2343], ["Zn", 0.3583, 0.7454, 0.1572], ["O", 0.9548, 0.2372, 0.5707], ["Zn", 0.1499, 0.993, 0.6733]]}, "structure_after_r2scan": {"lattice_angstrom": [[12.179, 0.261, -0.147], [0.261, 12.559, -0.132], [-0.147, -0.132, 12.185]], "sites_fractional": [["Sr", 0.6594, 0.7632, 0.7129], ["O", 0.7179, 0.68, 0.2298], ["O", 0.089, 0.8591, 0.9829], ["Zn", 0.7711, 0.8236, 0.2217], ["O", 0.7273, 0.1261, 0.7002], ["O", 0.6574, 0.7213, 0.9187], ["O", 0.8613, 0.2639, 0.8176], ["O", 0.2813, 0.533, 0.991], ["Zn", 0.2524, 0.5098, 0.1588], ["Zn", 0.8203, 0.7473, 0.4621], ["O", 0.4081, 0.319, 0.0072], ["O", 0.3176, 0.0408, 0.3587], ["O", 0.1315, 0.0814, 0.7955], ["O", 0.0173, 0.4549, 0.5268], ["Zn", 0.4539, 0.3181, 0.7267], ["O", 0.0182, 0.6017, 0.3126], ["O", 0.8433, 0.9926, 0.5414], ["Sr", 0.52, 0.0625, 0.3236], ["Zn", 0.3973, 0.8358, 0.8008], ["O", 0.03, 0.0421, 0.109], ["O", 0.4455, 0.2644, 0.5696], ["O", 0.4061, 0.4614, 0.1998], ["Zn", 0.3138, 0.5819, 0.8405], ["Sr", 0.2278, 0.3462, 0.906], ["Zn", 0.5151, 0.7004, 0.9587], ["Zn", 0.3926, 0.3398, 0.4294], ["Zn", 0.3102, 0.191, 0.621], ["Zn", 0.318, 0.9769, 0.0152], ["O", 0.1383, 0.4179, 0.1636], ["Zn", 0.3656, 0.5619, 0.3537], ["Zn", 0.5579, 0.4535, 0.2745], ["O", 0.8957, 0.7269, 0.9128], ["Zn", 0.8917, 0.3598, 0.4844], ["O", 0.2943, 0.8835, 0.1338], ["Zn", 0.4352, 0.5202, 0.0577], ["O", 0.898, 0.0808, 0.3531], ["Zn", 0.0186, 0.5161, 0.1609], ["Zn", 0.0031, 0.0982, 0.2499], ["O", 0.5584, 0.9842, 0.5115], ["Sr", 0.7063, 0.5646, 0.0518], ["Zn", 0.9698, 0.779, 0.0466], ["O", 0.6708, 0.7531, 0.5085], ["Zn", 0.1124, 0.1561, 0.0498], ["Zn", 0.1871, 0.0974, 0.4396], ["Zn", 0.8134, 0.3663, 0.1988], ["Zn", 0.9375, 0.8802, 0.6073], ["Zn", 0.2845, 0.4586, 0.612], ["O", 0.0646, 0.8686, 0.7351], ["O", 0.271, 0.6433, 0.2483], ["O", 0.1689, 0.4129, 0.7057], ["Zn", 0.5205, 0.547, 0.7825], ["Zn", 0.4474, 0.9827, 0.6108], ["Zn", 0.035, 0.8587, 0.4061], ["O", 0.385, 0.4746, 0.7373], ["O", 0.9915, 0.7552, 0.5203], ["O", 0.7997, 0.4671, 0.8967], ["O", 0.9153, 0.0465, 0.8728], ["Zn", 0.1309, 0.9149, 0.1314], ["O", 0.84, 0.8637, 0.0903], ["O", 0.5173, 0.5927, 0.3484], ["Zn", 0.9959, 0.1698, 0.833], ["Zn", 0.8776, 0.5249, 0.6047], ["Zn", 0.803, 0.9656, 0.3828], ["O", 0.6512, 0.404, 0.1607], ["Zn", 0.4023, 0.3061, 0.171], ["O", 0.2789, 0.9059, 0.8682], ["O", 0.8842, 0.8303, 0.3455], ["Zn", 0.1283, 0.5959, 0.9751], ["O", 0.3054, 0.0301, 0.6472], ["Zn", 0.0093, 0.6042, 0.4692], ["Zn", 0.2689, 0.1419, 0.2396], ["Zn", 0.5479, 0.3561, 0.9379], ["O", 0.0614, 0.6604, 0.1011], ["Zn", 0.5615, 0.7047, 0.2566], ["Zn", 0.299, 0.0779, 0.812], ["O", 0.4817, 0.6739, 0.1061], ["O", 0.8809, 0.3269, 0.3388], ["O", 0.3267, 0.2747, 0.302], ["Sr", 0.8258, 0.0554, 0.0469], ["O", 0.1954, 0.2354, 0.523], ["O", 0.4556, 0.8255, 0.3121], ["O", 0.1673, 0.6496, 0.8244], ["O", 0.834, 0.5859, 0.4561], ["O", 0.9393, 0.6085, 0.7181], ["O", 0.6811, 0.1628, 0.4385], ["O", 0.6715, 0.9266, 0.3049], ["O", 0.0344, 0.4887, 0.9031], ["Zn", 0.9579, 0.095, 0.5053], ["O", 0.6016, 0.3402, 0.781], ["Zn", 0.1717, 0.798, 0.8536], ["Zn", 0.5593, 0.9878, 0.8672], ["Zn", 0.0792, 0.533, 0.7503], ["Zn", 0.7997, 0.9974, 0.7757], ["O", 0.5123, 0.9048, 0.7366], ["Zn", 0.3043, 0.8998, 0.3045], ["O", 0.5094, 0.1782, 0.1666], ["O", 0.1404, 0.8532, 0.2875], ["O", 0.5386, 0.5121, 0.9414], ["O", 0.3391, 0.2265, 0.7761], ["Sr", 0.6394, 0.5502, 0.4995], ["Zn", 0.7194, 0.4442, 0.758], ["O", 0.828, 0.8537, 0.7176], ["Zn", 0.6912, 0.0541, 0.5601], ["O", 0.79, 0.2098, 0.1715], ["O", 0.7047, 0.9652, 0.9034], ["O", 0.8661, 0.5009, 0.16], ["Zn", 0.9507, 0.7605, 0.7696], ["O", 0.5478, 0.3872, 0.4168], ["O", 0.1236, 0.1682, 0.3052], ["O", 0.4274, 0.0468, 0.924], ["Sr", 0.1343, 0.3564, 0.3516], ["Zn", 0.0881, 0.3211, 0.6063], ["Zn", 0.9334, 0.3691, 0.9167], ["O", 0.2969, 0.4716, 0.4593], ["Zn", 0.5848, 0.8491, 0.4193], ["O", 0.6415, 0.5704, 0.6965], ["O", 0.0525, 0.2599, 0.9556], ["Zn", 0.5886, 0.267, 0.5011], ["O", 0.2628, 0.1166, 0.0803], ["Zn", 0.8257, 0.2457, 0.662], ["Zn", 0.4614, 0.1691, 0.0096], ["Zn", 0.8929, 0.5806, 0.8755], ["Zn", 0.0498, 0.9662, 0.875], ["Zn", 0.6406, 0.2481, 0.1285], ["Zn", 0.8476, 0.596, 0.2913], ["O", 0.6252, 0.2129, 0.9672], ["Zn", 0.7596, 0.8233, 0.9561], ["Zn", 0.703, 0.2171, 0.8338], ["Zn", 0.7907, 0.2004, 0.334], ["O", 0.087, 0.9918, 0.5083], ["O", 0.4257, 0.6883, 0.8246], ["O", 0.7859, 0.397, 0.6074], ["Zn", 0.118, 0.7008, 0.253], ["Zn", 0.358, 0.7459, 0.1737], ["O", 0.9582, 0.233, 0.5766], ["Zn", 0.1476, 0.9863, 0.6603]]}, "run_times": ["r²SCAN and HSE06 on the channel's crystal in our DFT code (4 atoms): 11 s on 16 vCPUs (Intel Xeon).", "melt, quench and vibrations of the glass with PET-MAD, 6 runs (136 atoms): 1,407 to 2,092 s each on 4 vCPUs (AMD EPYC, Intel Xeon).", "r²SCAN relaxation of the glass in our DFT code, 6 runs (136 atoms): 354 to 804 s each on 16 vCPUs (Intel Xeon).", "levels of the glass in our DFT code, once with HSE06 and twice with dielectric-dependent PBE0, 6 runs (136 atoms): 603 to 1,411 s each on 16 vCPUs (Intel Xeon).", "melt and quench of the insulator on the channel with PET-MAD, 10 runs (319 atoms): 986 to 1,556 s each on 16 vCPUs (AMD EPYC, Intel Xeon).", "r²SCAN relaxation of the stack in our DFT code, 10 runs (409 atoms): 447 to 1,388 s each on 16 vCPUs (Intel Xeon)."]}